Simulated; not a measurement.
{"formula": "TiS3", "space_group": "P2_1/m", "property": "relaxed structure and ground state", "method": {"name": "LDA", "program": "dft", "in_general": "The crystal is relaxed with density functional theory in a plane-wave PAW code, using LDA, the local density approximation, with spin. DFT starts from a learned potential's guess (PET-MAD or PET-OMat) where that lies near the starting structure, and from the starting structure too where the guess goes far. A few collinear magnetic orders are tried wherever a moment survives, and the relaxation keeps the starting symmetry unless such an order lowers it. All this is at 0 K, for perfectly ordered crystals, without zero-point energy, spin–orbit coupling, a Hubbard U or long-range dispersion forces.", "caveats": ["Its PAW files were made for PBE, and in tests two programs' LDA formation energies typically differed by 0.01 eV per atom, and by 0.02 in oxides."]}, "values": {"volume_Å3_per_atom": 17.19, "density_g_per_cm3": 3.48, "formation_energy_eV_per_atom": -1.113, "band_gap_eV": 0.0, "magnetic_order": "none"}, "structure": {"cell": {"a": 4.838, "b": 3.333, "c": 8.598, "beta": 97.23}, "sites": [["Ti", "2e", 0.2152, 0.25, 0.3441], ["S", "2e", 0.0372, 0.25, 0.8257], ["S", "2e", 0.6157, 0.25, 0.8303], ["S", "2e", 0.7379, 0.25, 0.4481]], "relaxed_in": "LDA", "starting_structure": "a measured one from the Crystallography Open Database", "before_relaxation": {"space_group": "P2_1/m", "cell": {"a": 4.948, "b": 3.379, "c": 8.748, "beta": 97.62}, "sites": [["Ti", "2e", 0.2128, 0.25, 0.349], ["S", "2e", 0.0386, 0.25, 0.8236], ["S", "2e", 0.6117, 0.25, 0.827], ["S", "2e", 0.7399, 0.25, 0.4486]]}}, "measured": ["Measured at 293 K: a = 4.948 Å, b = 3.379 Å, c = 8.748 Å and β = 97.62° (Lipatov et al., Nanoscale, 2015; COD 1520546). The relaxed volume is 5.1% smaller. In the measured cell, the relaxed fractional coordinates put every atom within 0.05 Å of its measured place."], "notes_on_the_results": {"notes": ["Relaxed TiS₃: space group P2_1/m, 8 atoms in the primitive cell, 17.19 Å³ per atom, 3.48 g/cm³", "Neighbours: Ti has 8 S at 2.43 to 2.58 Å. S1 has 1 S at 2.04 Å and 2 Ti at 2.44 Å. S2 has 1 S at 2.04 Å and 2 Ti at 2.45 Å. S3 has 4 Ti (2 at 2.43, 1 at 2.57 and 1 at 2.58 Å). The shortest Ti–Ti distance is 3.33 Å.", "The strongest bonds, judged by their lengths, form layers, and the shortest contact between those is S–S at 3.49 Å.", "Formation energy: −1.113 eV per atom, from ω-Ti (space group P6/mmm; LDA puts this form 24 meV per atom lower than hcp Ti) and orthorhombic S₈ (space group Fddd).", "Magnetism: no moments. No lower state came from starting with parallel spins.", "Band gap (LDA): none, or under 0.05 eV, as the valence and conduction bands touch or nearly do. The density of states at the Fermi level, averaged over about 0.1 eV, is 0.04 per eV per atom."]}, "run_times": {"this_calculation": ["LDA single point, 4 runs (8 atoms): from 4 s (252 k-points, light settings) to 6 s (252 k-points, spin-polarised, light settings) on 4 vCPUs (AMD EPYC), summing to 21 s.", "LDA relaxation (8 atoms, 140 k-points, 9 steps): 10 s on 4 vCPUs (AMD EPYC).", "LDA relaxation, 2 runs (8 atoms): 10 s (640 k-points, 5 steps) and 15 s (288 k-points, 4 steps) on 16 vCPUs.", "LDA single point with band energies, 2 runs (8 atoms, 336 k-points): 6 s (bands at 458 k-points) and 17 s (bands at 1,549 k-points) on 16 vCPUs.", "LDA single point with band energies (8 atoms, 336 k-points, bands at 25 k-points): 7 s on 4 vCPUs (AMD EPYC).", "Together these used 15 vCPU-minutes."]}}